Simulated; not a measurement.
{"formula": "PbMo3(BO3)4", "space_group": "C2", "property": "band gap", "method": {"name": "HSE06, without phonons or spin–orbit coupling", "program": "dft", "known_error": "In our one test on a magnet of a 4d or 5d metal HSE06's gap was about 2 eV wider than the measured one, and in 44 magnetic insulators of 3d metals it missed by 0.7 eV on average."}, "notes": ["Whether the gap is direct is judged in the zone of the magnetic cell, which is twice as large as the crystal's primitive cell and folds its bands.", "Spin–orbit coupling, which is left out, may narrow or close this gap.", "In our tests on 186 insulators with lead, it took 0.3 eV off the gap in the median, and up to 1.4.", "An atomic sphere holds only a third to three quarters of a 4d or 5d ion's spin.", "The remaining notes are on the crystal's structure and ground state.", "The gap in r²SCAN+U may be too narrow, but a U on Mo or W can also open a gap in a crystal that is really a metal.", "r²SCAN+U can choose the wrong magnetic order, or give one to a crystal that really has none.", "With a U, an order of the d orbitals can distort a crystal far more than it really does."], "caution": "Some of these results are doubtful; see the notes after them.", "values": {"band_gap_eV": 1.07, "gap_type": "indirect, but nearly direct", "least_direct_gap_eV": 1.08, "band_gap_with_spin_orbit_eV": null, "sizes_of_the_largest_moments_within_atomic_spheres_μB": {"Mo": 1.69}}, "structure": {"cell": {"a": 7.797, "b": 9.812, "c": 6.327, "beta": 111.86}, "sites": [["Pb", "2a", 0, 0, 0], ["Mo", "2a", 0, 0.4415, 0], ["Mo", "4c", 0.2239, 0.7751, 0.5555], ["B", "2b", 0, 0.0556, 0.5], ["B", "2b", 0, 0.4981, 0.5], ["B", "4c", 0.2202, 0.7208, 0.0613], ["O", "2b", 0, 0.6373, 0.5], ["O", "2b", 0, 0.9143, 0.5], ["O", "4c", 0.0633, 0.4274, 0.3544], ["O", "4c", 0.0816, 0.1208, 0.3721], ["O", "4c", 0.1726, 0.7926, 0.2114], ["O", "4c", 0.1881, 0.5833, 0.0216], ["O", "4c", 0.1992, 0.2909, 0.0731]], "relaxed_in": "r²SCAN+U (U = 2.7 eV on Mo)", "starting_structure": "a calculated one from the Alexandria database"}, "ground_state": {"method": "r²SCAN+U", "program": "dft", "energy_above_hull_meV_per_atom": 53, "band_gap_eV": 0.96, "band_gap_with_spin_orbit_eV": 0.92, "magnetic_order": "antiferromagnetic"}, "notes_on_the_results": {"notes": ["HSE06 can hold up moments and open a false gap in a compound of a 4d or 5d metal that is really a metal, as many ruthenates and molybdates are.", "HSE06 with spin–orbit coupling isn't set up here for magnets. The change that the coupling makes in r²SCAN+U would leave a gap of 1.03 eV, but what it does to this partly filled shell there needn't hold in HSE06.", "The remaining notes are on the crystal's structure and ground state.", "The crystal's relaxation began in space group R32 with 20 atoms in the primitive cell, and didn't keep that symmetry.", "Against the structure on which the magnetic orders were first compared, the lowest one's relaxation shifts atoms by up to 0.10 Å.", "A U works against bonds between atoms of Mo or W, and favours moments in their place. In this crystal, atoms of Mo or W have moments, and their polyhedra share edges or faces. Not all such neighbours really bond. But if these do, their moments, their couplings and the gap may be false, and a form with shorter bonds may be more stable. An oxide may also seem much more stable than it is: of 36 with such moments, the U lowered the energy above the hull in 28, and by over 100 meV per atom in 11."]}, "run_times": {"this_property": ["HSE06 single point with band energies, 2 runs (40 atoms, 18 k-points, bands at 9 k-points, spin-polarised): 1.7 to 4.7 min each on 16 vCPUs.", "PBEsol+U single point, 2 runs (40 atoms, 9 k-points, spin-polarised): 24 to 29 s each on 4 vCPUs (Intel Xeon).", "PBEsol+U search for the lowest filling of the orbitals (40 atoms, 9 k-points, spin-polarised, light settings): 3.6 min on 4 vCPUs (Intel Xeon).", "Together these used 2.0 vCPU-hours."]}}